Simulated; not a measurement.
{"formula": "CaMnHf2N4", "space_group": "Cmcm", "property": "orbital make-up of the electronic states", "method": {"name": "r²SCAN, with Löwdin's projections of the states", "program": "our DFT code", "known_error": "In our tests on 61 crystals, our DFT code and VASP agreed within 0.05 eV on a centre and 1 point on a share nine times in ten, but another choice of orbitals often changes a share by 10 to 60% of itself, and typically moves a centre by 0.1 eV, or by 0.3 for an early metal's d and 0.7 for a metal's p."}, "notes": ["Our DFT code projects the states on free atoms' orbitals, made orthogonal by Löwdin's method, and our own script averages over energy, so counts and shares are approximate.", "A shell's centre is the mean energy of the middle 80% of its filled states, over all its element's atoms, and its marks are the means around their 10% and 90% points. Its count includes its share of the bonds, so a formally empty shell has one too.", "What a shell has below the lowest energy that is counted, as in the 2s bands of N, O and F, is left out, so its count can be short.", "Energies are from the Fermi level, and states are counted down to −12 eV. A shell may have gaps between its marks, so its centre is a mean and needn't be a level. Weight in a distant band can pull a mark far out, and the centre too.", "Densities of states are of both spins, and are converged to about 5%, except beside narrow peaks and in dips. Those at the Fermi level are averaged over about 0.1 eV, so beside a steep edge they take in its tail.", "The rest of the states lies in shells that aren't named, such as most elements' outer s, or in no orbital, as between the atoms. Most metals' empty p shells aren't projected on, so their neighbours' counts and shares take in part of that weight.", "The empty d shell of Ca is projected on for the shares, and not for the counts.", "The d shell of Ca is wide enough to take in part of the neighbours' states, so its weight at the Fermi level can be too high.", "These states are calculated without spin–orbit coupling, which would split Hf 5d.", "The remaining notes are on the crystal's structure and ground state.", "r²SCAN can give a metal moments that are too large, or that the real one lacks, and can choose the wrong order."], "caution": "The crystal's structure or ground state is in some doubt; see the notes after the results.", "structure": {"cell": {"a": 3.23, "b": 10.953, "c": 11.38}, "sites": [["Ca", "4c", 0, 0.1018, 0.25], ["Mn", "4c", 0, 0.8356, 0.25], ["Hf", "8f", 0, 0.367, 0.0481], ["N", "4a", 0, 0, 0], ["N", "4c", 0, 0.4375, 0.25], ["N", "8f", 0, 0.261, 0.6055]], "relaxed_in": "r²SCAN", "starting_structure": "a calculated one from the Alexandria database"}, "values": {"filled_shells": {"Mn 3d": {"electrons_per_atom": 5.4, "centre_eV": -2.88, "lower_mark_eV": -5.4, "upper_mark_eV": -0.5}, "Hf 5d": {"electrons_per_atom": 2.1, "centre_eV": -4.27, "lower_mark_eV": -6.0, "upper_mark_eV": -1.8}, "N 2p": {"electrons_per_atom": 4.3, "centre_eV": -3.98, "lower_mark_eV": -5.8, "upper_mark_eV": -1.7}}, "states_at_the_fermi_level_per_eV_per_atom": 0.047, "mean_states_per_eV_per_atom_in_ranges_from_the_fermi_level": {"−1.5 to 0 eV": 0.35, "−0.3 to 0 eV": 0.19, "0 to 0.3 eV": 0.032, "0 to 1.5 eV": 0.16}, "shares_at_the_fermi_level_percent": {"Mn 3d": 40, "N 2p": 37, "Hf 5d": 13, "Ca 3d": 5, "the rest": 6}, "states_at_the_fermi_level_per_eV_per_atom_of_its_element": {"Ca 3d": 0.018, "Mn 3d": 0.15, "Hf 5d": 0.024, "N 2p": 0.035}}, "ground_state": {"method": "r²SCAN", "program": "our DFT code", "energy_above_hull_meV_per_atom": 87, "magnetic_order": "antiferromagnetic"}, "notes_on_the_results": {"notes": ["Within 1.5 eV of the Fermi level the density of states, per eV and atom and averaged over about 0.1 eV, is highest (0.62) at the lower end of that range. Within 1.5 eV of the Fermi level it is lowest (0.031) at +0.10 eV.", "The remaining notes are on the crystal's structure and ground state.", "The ground state's bands, in r²SCAN, touch or overlap only slightly, and that functional can close a real gap."]}, "run_times": {"this_property": ["Our DFT code, r²SCAN single point with density of states, 2 runs (32 atoms, 126 k-points, 792-point k-mesh for the density of states, spin-polarised): 6.6 to 17 min each on 16 vCPUs.", "Of these, the runs added for the analysis of the shells (methods run: r²SCAN) used 4.5 vCPU-hours.", "Of these, the runs added for the analysis of the Fermi level (methods run: r²SCAN) used 1.8 vCPU-hours.", "A calculation may also rest on runs that weren't added for it."]}}